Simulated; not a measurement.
{"formula": "La21Fe8C12Bi7", "space_group": "Fm-3m", "property": "magnetic ground state among collinear orders", "method": {"name": "r²SCAN", "program": "dft", "known_error": "On metals of V to Ni other than oxides and halides in our tests, it told rightly whether a magnet has a net moment or is an antiferromagnet in 82 of 96, made strong magnets' net moments 14% too large on average, and gave moments to 13 of 22 that have no magnetic order. Its competing phases and elements may have used any of our builds. Put on one zero, their energies agreed within 0.13 meV per atom in nine of ten, but about one magnetic run in fifty ended in another state."}, "notes": ["The moments are spins alone, and a site's is that within a sphere whose radius is about 0.4 of its atom's shortest bond.", "The values with spin–orbit coupling rest on a further run, with no atom moved and the spins started along c. All the others leave it out.", "Plain r²SCAN's moments in the antiferromagnetic metals that we tested were about right where the measured ones are large, but 1 to 2 μB too high where those are about 2 μB or less. Plain r²SCAN also gives moments, small or large, to many metals that have no magnetic order."], "caution": "Some of these results are doubtful; see the notes after them.", "structure": {"cell": {"a": 16.647}, "sites": [["La", "4a", 0, 0, 0], ["La", "32f", 0.1389, 0.1389, 0.1389], ["La", "48i", 0.5, 0.1716, 0.1716], ["Fe", "32f", 0.3052, 0.3052, 0.3052], ["C", "48g", 0.1068, 0.25, 0.25], ["Bi", "4b", 0.5, 0.5, 0.5], ["Bi", "24e", 0.207, 0, 0]], "relaxed_in": "r²SCAN", "starting_structure": "a measured one from the Crystallography Open Database"}, "values": {"magnetic_order": "antiferromagnetic", "kind_of_order_is_decided_in_this_method": true, "net_moment_μB_per_formula_unit": 0.0, "site_moments_μB": {"Fe": [2.01, -2.01], "C": [0.09, -0.09, 0.0]}, "with_spin_orbit": {"sizes_of_spin_moments_μB": {"Fe": 2.0}}, "without_it_on_the_same_k_points": {"sizes_of_spin_moments_μB": {"Fe": 2.01}}, "list_of_orders": [{"order": "the ground state's order (spins opposed in 2/3 of the Fe–Fe pairs at 2.62 Å, all at 6.49 Å and 1/3 at 7.00 Å)", "energy_meV_per_magnetic_atom": -42}, {"order": "spins opposed in 2/3 of the Fe–Fe pairs at 2.62 Å, half at 6.49 Å and half at 7.00 Å", "energy_meV_per_magnetic_atom": -35}, {"order": "spins opposed in 2/3 of the Fe–Fe pairs at 2.62 Å, 2/3 at 6.49 Å and none at 7.00 Å", "energy_meV_per_magnetic_atom": -35}, {"order": "spins opposed in 2/3 of the Fe–Fe pairs at 2.62 Å, 2/3 at 6.49 Å and 2/3 at 7.00 Å", "energy_meV_per_magnetic_atom": -33}, {"order": "parallel spins", "energy_meV_per_magnetic_atom": 0}]}, "ground_state": {"method": "r²SCAN", "program": "dft", "energy_above_hull_meV_per_atom": 0}, "notes_on_the_results": {"notes": ["By their coarse meshes of k-points, the list's energies can be several meV off.", "Spins are opposed in 2/3 of the Fe–Fe pairs at 2.60 Å.", "This is the lowest state found from 26 collinear starts. The list's distances and energies, per Fe, are from rougher runs with fewer k-points, on the structure relaxed from parallel spins. With the two compared states relaxed and with the full k-points, this state lies 53 meV per Fe below parallel spins. The list leaves out further states, from −32 up.", "In its magnetic order, a distortion shifts atoms by up to 0.02 Å, which is averaged out in the structure that is given."]}}